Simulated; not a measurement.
{"formula": "Sc12RhIn3", "space_group": "P4/mmm", "property": "electric field gradients and quadrupole couplings", "method": {"name": "r²SCAN", "program": "dft", "known_error": "In our tests on 74 crystals, none a known magnet or with a U, 83 quadrupole couplings lay typically 10% from the measured ones, but small ones can be far off, and in four salts with nearly degenerate d orbitals Fe's Mössbauer splittings were mostly 1.6 to 3 times too large."}, "notes": ["The gradients are for atoms at rest. Vzz is the tensor's principal value of largest size. A coupling is the size of eQVzz/h, for the isotope's tabulated quadrupole moment Q (Stone, IAEA, INDC(NDS)-0833, 2021). A site's number counts its element's sites in the structure's order.", "Spin–orbit coupling is left out, which can move the gradients at and beside In. In our tests it moved some heavy elements' by next to nothing, and Bi's in Bi₂Se₃ by over half.", "The gradients are those of the magnetic state, whose order, uneven filling of the orbitals or slight distortion can give a site a gradient or an asymmetry that the structure's symmetry forbids. Where it makes a site's atoms differ, the largest is given. An NQR line leaves out the hyperfine field of that order, which would split it.", "The remaining notes are on the crystal's structure and ground state.", "r²SCAN can give a metal moments that are too large, or that the real one lacks, and can choose the wrong order."], "caution": "Some of these results are doubtful; see the notes after them.", "structure": {"cell": {"a": 4.569, "c": 17.143}, "sites": [["Sc", "1a", 0, 0, 0], ["Sc", "1b", 0, 0, 0.5], ["Sc", "2g", 0, 0, 0.2384], ["Sc", "4i", 0, 0.5, 0.1061], ["Sc", "4i", 0, 0.5, 0.3694], ["Rh", "1c", 0.5, 0.5, 0], ["In", "1d", 0.5, 0.5, 0.5], ["In", "2h", 0.5, 0.5, 0.2398]], "relaxed_in": "r²SCAN", "starting_structure": "a calculated one from the Alexandria database"}, "values": {"sites": {"Sc1": {"Vzz_1e21_V_per_m2": 2.36, "asymmetry": 0.0, "isotope": "45Sc", "quadrupole_coupling_size_MHz": 12.6, "highest_NQR_line_MHz": 2.69}, "Sc2": {"Vzz_1e21_V_per_m2": -1.7, "asymmetry": 0.0, "isotope": "45Sc", "quadrupole_coupling_size_MHz": 9.03, "highest_NQR_line_MHz": 1.94}, "Sc3": {"Vzz_1e21_V_per_m2": -1.81, "asymmetry": 0.0, "isotope": "45Sc", "quadrupole_coupling_size_MHz": 9.6, "highest_NQR_line_MHz": 2.06}, "Sc4": {"Vzz_1e21_V_per_m2": -1.69, "asymmetry": 0.41, "isotope": "45Sc", "quadrupole_coupling_size_MHz": 9.01, "highest_NQR_line_MHz": 1.9}, "Sc5": {"Vzz_1e21_V_per_m2": -1.47, "asymmetry": 0.25, "isotope": "45Sc", "quadrupole_coupling_size_MHz": 7.8, "highest_NQR_line_MHz": 1.66}, "Rh": {"Vzz_1e21_V_per_m2": 11.3, "asymmetry": 0.0}, "In1": {"Vzz_1e21_V_per_m2": 0.49, "asymmetry": 0.0, "Vzz_axis": "along c", "isotope": "115In", "quadrupole_coupling_size_MHz": 9.19, "highest_NQR_line_MHz": 1.53}, "In2": {"Vzz_1e21_V_per_m2": 2.25, "asymmetry": 0.0, "Vzz_axis": "along c", "isotope": "115In", "quadrupole_coupling_size_MHz": 42.0, "highest_NQR_line_MHz": 7.0}}}, "ground_state": {"method": "r²SCAN", "program": "dft", "energy_above_hull_meV_per_atom": 80, "magnetic_order": "ferromagnetic", "kind_of_order_is_decided_in_this_method": false}, "notes_on_the_results": {"notes": ["By Löwdin's projections, In1's p orbital along the axis of Vzz holds 1.00 electrons, and the two across it 1.02 each on average; In2's p orbital along the axis of Vzz holds 1.00 electrons, and the two across it 1.03 each on average. These counts move charge from anions to cations, so they compare only between sites with like neighbours, and to about 0.03 electron. In our tests an imbalance of under 0.2 electron followed the gradient poorly.", "At Sc1, Sc2, Sc3, Sc4, Sc5 and Rh, a coarser mesh of k-points may change the gradient by up to a quarter, or by 0.04 × 10²¹ V/m² where it is small.", "The remaining notes are on the crystal's structure and ground state.", "The magnetic order is undecided, since the lowest states are too close to rank with confidence."]}, "run_times": {"this_property": ["r²SCAN single point with electric field gradients, 2 runs (16 atoms, spin-polarised): 45 s (512 k-points) and 70 s (256 k-points) on 16 vCPUs.", "r²SCAN single point (16 atoms, 256 k-points, spin-polarised): 79 s on 16 vCPUs (Intel Xeon).", "Together these used 52 vCPU-minutes."]}}